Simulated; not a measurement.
{"title": "SF₆ breaking its S–F bond, on bare rutile SnO₂(110)", "sort": "an etchant's dissociation", "process": "chemical etching, by neutral molecules or atoms in a vacuum, with no ions, light or solvent", "equation": "the surface + SF₆(g) → F (on 1 Sn) + SF₅ (on 1 O)", "notation": "A star marks an atom that is bound to the rest of the solid, a dot a dangling bond, and (g) one molecule or atom in the gas.", "surface": "bare rutile SnO₂(110).", "molecules": ["SF₆, sulfur hexafluoride"], "series": [{"series": "A molecule breaks one of its bonds on a bare surface (the surface: bare rutile SnO₂(110))", "what_changes": "the etchant", "here": "SF₆"}, {"series": "A molecule breaks one of its bonds on a bare surface (the etchant: SF₆)", "what_changes": "the surface and its site", "here": "bare rutile SnO₂(110)"}], "method": {"slab": "The slab was cut from the bulk crystal, with 4 trilayers, of which the lowest 2 are held. Its back is bare and relaxed. For this record DFT relaxed all but the 72 held atoms of the slab's 144 (Sn₄₈O₉₆), in a periodic cell of 11.71 by 11.71 Å at 70° (1.29 nm²) that is 30 Å high. The cell's sides and the held atoms' places were set beforehand, with our DFT code, another plane-wave PAW code.", "dft": "Plane-wave PAW DFT in VASP 6.6.1, with a cutoff of 500 eV, the Γ point alone, Gaussian smearing of 0.01 eV and a dipole correction. Each gas is one molecule in a box, at the same cutoff. The PAW datasets are VASP's F_GW_new, O_GW_new, S_h and Sn_d, whose projectors are applied in real space on slabs. Structures were converged on r²SCAN+rVV10's own forces, to 0.03 eV/Å unless a doubt says otherwise, by our optimiser, in which a learned potential only chooses the next point. Each energy is then a single point from a fresh start, with its total moment held at a whole number. Where a closed shell on a slab had orbitals that polarise easily, or a narrow gap, a start with opposed moments was tried too, and a triplet if that won, if the gap was narrow or, in r²SCAN+rVV10, if one atom had filled and empty levels close together. A molecule with a small gap was tried at other total moments. Other methods began from r²SCAN+rVV10's moments, and on a slab kept an open shell's total. The lowest state is given, and that search can miss a lower one. The values in HSE06-D3(BJ), rev-vdW-DF2 and RPBE are such single points on r²SCAN+rVV10's structures, and not those methods' own minima or saddles. RPBE has no dispersion term, so can put a state that dispersion binds, as it does a large adsorbed molecule, far too high. Short launches in RPBE start each run, seed its spins, and print the charges of r²SCAN+rVV10's orbitals, which they then hold still. Their energies and forces, of which VASP can warn, aren't used. HSE06's exact exchange is on VASP's coarser grid (PRECFOCK = Fast), which by an estimate puts about 1% of such cases off by 0.02 to 0.05 eV, or over 10% of a small value.", "search": "Paths were searched with the potential PET-MAD (PET-MAD-S 1.6, learned from r²SCAN without spin), with D3(BJ) added. From 1 choice of reacting atoms it relaxed 96 poses with the bonds half made, tried to climb from 3 of them to saddles, and drove the bonds from 10 other starts, and found 11 paths, repeats included. 2 of the lowest paths were then tried in DFT. The record gives one that runs downhill from the gas if there is one, and otherwise the lowest, preferring those without side reactions. Each saddle has a negative curvature in DFT, and was followed down on both sides. A lower path, or another reaction altogether, may exist. Any barrier between the gas and the path's start wasn't searched for in DFT. Beside those counts, a second search from 22 new starts, with another learned potential, offered DFT one further path. The path that is given came from it. The lowest product was sought from poses of the whole gas, and then by 206 relaxations in another learned potential, with the fragments set down at random sites or as in like cases' products. DFT relaxed 4 of the forms that those searches gave. The times that are listed leave out those searches' runs on the potentials.", "zero_point_terms": "They are harmonic, from the vibrations of 16 atoms at and around the reacting bonds, with all the others held. DFT's are from central differences of 0.03 Å, which soften the turning of an X–H, so that a free H₂'s or HF's reads up to about 200i cm⁻¹. "}, "known_errors": ["This sort of step hasn't been checked against measurements. Where 17 saddles from the same search were set against experiments, mostly for small molecules on silicon and metals, r²SCAN+rVV10's energy from the gas was off by 0.38 eV on average (70% of their mean size), and too low in 16. These checks, and any counts of repeated searches, are from calculations in our DFT code, another code. The quickest 26 of 28 steps that were searched afresh in both codes had the same sort of outcome, though in one a search found only a part of the path. Their r²SCAN+rVV10 barriers and other energies differed by a mean 0.018 eV (under 2%), and by at most 0.05 eV but for two reaction energies (0.13 and 0.28 eV), whose searches probably found different products. The other 2 weren't compared.", "In a random 44 steps with a whole barrier, a harder search from another seed moved that by a mean 0.04 eV (3%), and lowered no highest saddle by over 0.05 eV, but in two it found only a barrier 0.3 or 0.5 eV (5 or 48%) higher. Of eight with a partial or stray path, it lowered one by 1.05 eV (75% of those barriers' mean). Of 11 with no barrier, it gave a saddle in one. ", "Energies are electronic ones, extrapolated to no smearing, with no zero-point, thermal or entropy terms and no spin–orbit coupling. They hold for this slab and coverage, and the slab's size wasn't varied for this case.", "The usual search tries only some starts, at nearby pairs of sites, so for a dissociation it can miss a much easier route, such as an attack from another side or by a farther atom."], "doubts": ["Binding on this face changes with the number of layers. On the bare slab, split water is bound about 0.1 eV (6%) more weakly than with five or six.", "Some of these results are doubtful; see the notes after them."], "reacting_bonds": {"mechanism_searched": "One S–F bond parts. The halves were drawn towards open atoms of the surface, but are free to end anywhere, or to part further.", "site_and_mechanism": "with F drawn to Sn and S to O", "bonds_to_break": ["F146–S145"], "pairs_that_the_search_drew_together": ["Sn115–F146", "O139–S145"]}, "outcome": "One saddle was found on the path.", "values": [{"quantity": "barrier", "definition": "The energy of the saddle less that of the path's start.", "eV": {"HSE06-D3(BJ)": 2.11, "rev-vdW-DF2": 1.86, "RPBE": 1.87}, "zero_point_term_to_add_eV": {"r²SCAN+rVV10": -0.04}}, {"quantity": "saddle's energy from the gas", "definition": "The energy of the saddle less that of the reactants apart. It's negative where the saddle lies below the gas's level.", "eV": {"HSE06-D3(BJ)": 1.67, "rev-vdW-DF2": 1.48, "RPBE": 2.13}, "zero_point_term_to_add_eV": {"r²SCAN+rVV10": -0.02}}, {"quantity": "reverse barrier", "definition": "The energy of the saddle less that of the path's end.", "eV": {"HSE06-D3(BJ)": 3.53, "rev-vdW-DF2": 3.09, "RPBE": 2.78}, "zero_point_term_to_add_eV": {"r²SCAN+rVV10": -0.04}}, {"quantity": "largest rise", "definition": "Each method's own largest rise from one state to a later one, between the reactants and the products, among the states that it calculated. In r²SCAN+rVV10 it's from the path's start to the saddle.", "eV": {"HSE06-D3(BJ)": 2.11, "rev-vdW-DF2": 1.86, "RPBE": 2.13}, "zero_point_term_to_add_eV": {"r²SCAN+rVV10": -0.04}}, {"quantity": "adsorption energy", "definition": "The energy of the path's start less that of the reactants apart. It's negative where the gas binds, before it reacts. Only places near the reacting sites were searched.", "eV": {"r²SCAN+rVV10": -0.55, "HSE06-D3(BJ)": -0.45, "rev-vdW-DF2": -0.37, "RPBE": 0.26}, "agreement": "The slab's 3 methods with dispersion agree on the sign, and span 0.18 eV, or 33% of r²SCAN+rVV10's value. RPBE, without dispersion, has the opposite sign to r²SCAN+rVV10.", "zero_point_term_to_add_eV": {"r²SCAN+rVV10": 0.01}}, {"quantity": "reaction energy", "definition": "The energy of the path's end less that of the reactants apart. It's negative where the step releases energy. The product is the minimum in which this path ends, and may not be the lowest.", "eV": {"r²SCAN+rVV10": -1.97, "HSE06-D3(BJ)": -1.87, "rev-vdW-DF2": -1.61, "RPBE": -0.65}, "agreement": "The slab's 3 methods with dispersion agree on the sign, and span 0.36 eV, or 18% of r²SCAN+rVV10's value. RPBE, without dispersion, has the same sign as r²SCAN+rVV10.", "zero_point_term_to_add_eV": {"r²SCAN+rVV10": 0.02}}], "rate_constants": {"about": "log₁₀ of rates in s⁻¹ over one saddle at one site, by harmonic transition-state theory. Each takes its method's energies, and r²SCAN+rVV10's quantum vibrations of the atoms that the zero-point terms cover, with those under 50 cm⁻¹ raised to that. The spread is that of the methods with dispersion. It isn't the whole error, since tunnelling, other paths, anharmonic motion and the other atoms' entropy are left out. None is given where a barrier is too low for the theory, or from a molecule that the method binds by under 3kT. They haven't been checked against measurements, and aren't rates of growth or etching.", "tables": [{"of": "From the gas over the saddle. It's for a free site and an ideal gas at 1 Torr, and holds while adsorbed molecules mostly desorb again. None is given where they would mostly fill the site.", "rates": [{"celsius": 25, "log10_per_second": {"r²SCAN+rVV10": -21.1, "HSE06-D3(BJ)": -26.5, "rev-vdW-DF2": -23.4, "RPBE": -34.4}, "spread_in_decades": 5.4}, {"celsius": 250, "log10_per_second": {"r²SCAN+rVV10": -10.9, "HSE06-D3(BJ)": -14.0, "rev-vdW-DF2": -12.3, "RPBE": -18.5}, "spread_in_decades": 3.1}, {"celsius": 600, "log10_per_second": {"r²SCAN+rVV10": -5.3, "HSE06-D3(BJ)": -7.2, "rev-vdW-DF2": -6.1, "RPBE": -9.8}}]}, {"of": "From the path's start over the saddle. The molecule can desorb instead, so this doesn't rank gases by how readily they react.", "rates": [{"celsius": 25, "log10_per_second": {"r²SCAN+rVV10": -19.1, "HSE06-D3(BJ)": -22.8, "rev-vdW-DF2": -18.4, "RPBE": null}, "spread_in_decades": 4.4}, {"celsius": 250, "log10_per_second": {"r²SCAN+rVV10": -5.4, "HSE06-D3(BJ)": -7.5, "rev-vdW-DF2": -5.0, "RPBE": null}, "spread_in_decades": 2.5}, {"celsius": 600, "log10_per_second": {"HSE06-D3(BJ)": 0.7, "rev-vdW-DF2": 2.2, "RPBE": null}, "spread_in_decades": 1.5}]}, {"of": "Backwards from the path's end over the saddle.", "rates": [{"celsius": 25, "log10_per_second": {"r²SCAN+rVV10": -42.5, "HSE06-D3(BJ)": -46.1, "rev-vdW-DF2": -38.6, "RPBE": -33.4}, "spread_in_decades": 7.5}, {"celsius": 250, "log10_per_second": {"r²SCAN+rVV10": -18.4, "HSE06-D3(BJ)": -20.4, "rev-vdW-DF2": -16.2, "RPBE": -13.2}, "spread_in_decades": 4.2}, {"celsius": 600, "log10_per_second": {"r²SCAN+rVV10": -5.6, "HSE06-D3(BJ)": -6.8, "rev-vdW-DF2": -4.3, "RPBE": -2.5}, "spread_in_decades": 2.5}]}]}, "notes": ["A separate search over sites and conformers found no product of this equation alone that lies more than 0.05 eV below this path's."], "states": {"about": "All of these are r²SCAN+rVV10's, unless a key names another method. An atom's number is its place in the cell, and a bonded neighbour is any atom within about 1.3 times the sum of the covalent radii, which at a saddle can be a mere contact. Energies count from the surface before the step, with any arriving gas far away. An imaginary wavenumber is from DFT's curvature along a direction that the optimiser's model gave, so its size is roughly a lower limit. A slab's gap and edges are those of the whole thin slab at its k-points, surface states and underside included, so they aren't the material's own. Where a molecule has no bound empty level, its LUMO is a state of its box. The dipole is the whole cell's, and is positive where its positive end is on top. Bader's charges are from VASP's smooth valence density, in basins that critic2 found, and in tests lay up to 0.23 e from those of our DFT code (about 6% of Si's, and 10% of H's). ", "in_order": [{"state": "the surface before the step", "is": "a minimum", "bonded_neighbours_Å": {"Sn115": "O103 1.99, O133 2.05, O138 2.05, O127 2.05, O132 2.05", "O139": "Sn126 1.98, Sn121 1.98"}, "bader_charges_e": {"Sn115": 2.49, "O139": -1.2}, "gap_eV": {"r²SCAN+rVV10": 1.39, "HSE06-D3(BJ)": 2.37}, "band_edges_from_the_vacuum_eV": {"r²SCAN+rVV10": {"highest_filled": -7.83, "lowest_empty": -6.43}, "HSE06-D3(BJ)": {"highest_filled": -8.66, "lowest_empty": -6.29}}, "dipole_e_Å": -0.04}, {"state": "the arriving gas", "is": "a molecule of SF₆", "lengths_Å": {"F146–S145": 1.57}, "bonded_neighbours_Å": {"S145": "F148 1.57, F149 1.57, F150 1.57, F151 1.57, F147 1.57, F146 1.57", "F146": "S145 1.57"}, "bader_charges_e": {"S145": 3.95, "F146": -0.66}, "homo_lumo_gap_eV": {"r²SCAN+rVV10": 8.13, "HSE06-D3(BJ)": 9.95}}, {"state": "the path's start", "is": "a minimum", "energy_eV": -0.55, "lengths_Å": {"F146–S145": 1.63, "Sn115–F146": 2.57, "O139–S145": 4.25}, "bonded_neighbours_Å": {"Sn115": "O103 2.00, O138 2.04, O132 2.05, O127 2.05, O133 2.05, F146 2.57", "O139": "Sn121 1.99, Sn126 1.99", "S145": "F148 1.56, F149 1.56, F151 1.56, F150 1.56, F147 1.60, F146 1.63", "F146": "S145 1.63, Sn115 2.57"}, "bader_charges_e": {"Sn115": 2.52, "O139": -1.2, "S145": 3.93, "F146": -0.68, "sum over the atoms from the gas": -0.01}, "gap_eV": {"r²SCAN+rVV10": 1.42, "HSE06-D3(BJ)": 2.4}, "dipole_e_Å": 0.3}, {"state": "the saddle", "is": "a saddle", "lengths_Å": {"F146–S145": 2.56, "Sn115–F146": 2.0, "O139–S145": 2.96}, "bonded_neighbours_Å": {"Sn115": "F146 2.00, O133 2.07, O138 2.07, O103 2.08, O127 2.08, O132 2.08", "O139": "Sn121 2.01, Sn126 2.01", "S145": "F150 1.52, F147 1.52, F151 1.54, F149 1.54, F148 1.55", "F146": "Sn115 2.00"}, "bader_charges_e": {"Sn115": 2.6, "O139": -1.21, "S145": 3.88, "F146": -0.74, "sum over the atoms from the gas": 0.05}, "gap_eV": {"r²SCAN+rVV10": 0.46, "HSE06-D3(BJ)": 1.51}, "dipole_e_Å": 1.29}, {"state": "the path's end", "is": "a minimum", "energy_eV": -1.97, "lengths_Å": {"F146–S145": 3.63, "Sn115–F146": 1.93, "O139–S145": 1.63}, "bonded_neighbours_Å": {"Sn115": "F146 1.93, O132 2.07, O127 2.07, O133 2.10, O138 2.10, O103 2.10", "O139": "S145 1.63, Sn121 2.17, Sn126 2.18", "S145": "F148 1.57, F147 1.57, F151 1.58, F150 1.60, F149 1.60, O139 1.63", "F146": "Sn115 1.93"}, "bader_charges_e": {"Sn115": 2.61, "O139": -1.25, "S145": 3.81, "F146": -0.72, "sum over the atoms from the gas": -0.2}, "gap_eV": {"r²SCAN+rVV10": 1.39, "HSE06-D3(BJ)": 2.36}, "dipole_e_Å": -0.25}]}, "structures": {"about": "Positions in Å of the reacting groups and the atoms that hold them, with the vacuum along +z. The minima and saddles are r²SCAN+rVV10's. The slab is periodic in its plane, so two bonded atoms may be printed a cell apart.", "the path's start": "O103 9.79 2.75 15.34; Sn115 9.78 2.75 17.34; Sn121 13.02 0.92 17.74; Sn126 10.40 -0.92 17.73; O127 10.38 4.69 17.62; O132 7.75 2.86 17.57; O133 11.81 2.64 17.62; O138 9.19 0.80 17.55; O139 11.70 0.01 18.91; S145 8.67 2.00 21.13; F146 9.56 2.59 19.90; F147 7.75 1.22 20.08; F148 7.73 3.24 20.99; F149 9.62 0.77 21.19; F150 9.58 2.79 22.12; F151 7.81 1.44 22.30", "the saddle": "O103 9.78 2.76 15.41; Sn115 9.81 2.71 17.49; Sn121 13.03 0.94 17.68; Sn126 10.38 -0.92 17.67; O127 10.41 4.70 17.61; O132 7.74 2.83 17.61; O133 11.89 2.65 17.43; O138 9.16 0.74 17.44; O139 11.63 0.11 18.87; S145 10.65 1.06 21.50; F146 10.00 2.46 19.46; F147 9.36 0.47 20.98; F148 9.94 2.40 21.79; F149 11.36 -0.29 21.28; F150 11.93 1.80 21.16; F151 10.69 0.80 23.01", "the path's end": "O103 9.79 2.75 15.44; Sn115 9.78 2.76 17.54; Sn121 13.10 0.99 17.60; Sn126 10.30 -0.97 17.60; O127 10.42 4.73 17.51; O132 7.71 2.83 17.51; O133 11.87 2.62 17.49; O138 9.19 0.74 17.50; O139 11.71 0.00 18.95; S145 11.82 -0.16 20.56; F146 9.83 2.68 19.46; F147 10.28 0.08 20.72; F148 12.10 1.38 20.73; F149 11.57 -1.73 20.44; F150 13.39 -0.43 20.44; F151 11.94 -0.33 22.13"}, "notes_on_the_results": {"doubts": ["Another proposed path, which might be lower, came to nothing in DFT. A self-consistent calculation didn't converge."]}, "run_times": ["search for the step's paths with the learned potential PET-MAD and D3(BJ) (151 atoms): 4,195 s on 16 vCPUs (AMD EPYC).", "starts for a second search with the learned potential PET-MAD and D3(BJ) (151 atoms): 590 s on 8 vCPUs (AMD EPYC).", "searches for saddles and their ends with a learned potential, and not DFT (151 atoms): 49 s on one shared H100.", "single points on a second search's paths with the learned potential PET-MAD and D3(BJ) (151 atoms): 54 s on 4 vCPUs (AMD EPYC).", "r²SCAN+rVV10 relaxation in VASP, with the learned potential PET-MAD choosing the steps, 8 runs (144 to 151 atoms): 516 to 2,716 s each on 32 vCPUs (AMD EPYC, Intel Xeon).", "r²SCAN+rVV10 single point in VASP, after a rough start in RPBE, 14 runs (144 to 151 atoms): 415 to 32,365 s each on 32 vCPUs (AMD EPYC, Intel Xeon).", "r²SCAN+rVV10 relaxation of a molecule in VASP, with the learned potential PET-MAD choosing the steps (7 atoms): 392 s on 8 vCPUs (AMD EPYC).", "r²SCAN+rVV10 single point of a molecule in VASP, after a rough start in RPBE (7 atoms): 112 s on 8 vCPUs (AMD EPYC).", "r²SCAN+rVV10 search for saddles and their ends in VASP, with the learned potential PET-MAD choosing the steps, 2 runs (151 atoms): 39,269 to 59,564 s each on 32 vCPUs (AMD EPYC, Intel Xeon).", "rev-vdW-DF2 single point of a molecule in VASP, after a rough start in RPBE (7 atoms): 43 s on 8 vCPUs (AMD EPYC).", "RPBE single point of a molecule in VASP, after a rough start in RPBE (7 atoms): 21 s on 8 vCPUs (AMD EPYC).", "HSE06-D3(BJ) single point of a molecule in VASP, after a rough start in RPBE (7 atoms): 34 s on 8 vCPUs (Intel Xeon).", "rev-vdW-DF2 single point in VASP, after a rough start in RPBE, 4 runs (144 to 151 atoms): 903 to 4,689 s each on 16 vCPUs (AMD EPYC, Intel Xeon).", "RPBE single point in VASP, after a rough start in RPBE, 4 runs (144 to 151 atoms): 753 to 8,405 s each on 16 vCPUs (AMD EPYC, Intel Xeon).", "HSE06-D3(BJ) single point in VASP, after a rough start in RPBE, 4 runs (144 to 151 atoms): 1,540 to 3,783 s each on 32 vCPUs (AMD EPYC, Intel Xeon).", "r²SCAN+rVV10 force constants by finite differences in VASP, 4 runs (144 to 151 atoms): 8,261 to 19,743 s each on 32 vCPUs (AMD EPYC, Intel Xeon).", "r²SCAN+rVV10 force constants by finite differences in VASP (7 atoms): 1,352 s on 8 vCPUs (Intel Xeon)."]}